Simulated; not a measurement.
{"formula": "Y5HgSe4", "space_group": "I4/m", "property": "optical response and colour of a metal", "method": {"name": "r²SCAN+rVV10", "program": "dft", "known_error": "In our tests on 21 metals, its reflectance near 633 nm missed the measured one by 4 percentage points in the median, but by 19 to 28 in copper, TiN and AuAl₂, and in an earlier test by 38 in VN."}, "notes": ["The spectrum is that of independent particles, without local fields or spin–orbit coupling. The free electrons' damping isn't calculated, but taken as 0.1 eV. The transitions between bands are smeared by 0.1 eV, and their lifetimes, which would smooth peaks and dips, are left out.", "A reflectance is a flat surface's at normal incidence, and the colour is that of its mirror reflection in daylight. They and ε are means over polarisations. The film is free-standing and has that mean ε, and the sunlight is AM1.5G. The sphere is far smaller than the wavelength, and a value for a range is a mean over photon energy.", "The lowest plasmon is taken as the first energy at which ε₁ rises through zero with an ε₂ under 2, or under 5 if that zero is sharp. The strongest peak of energy loss can lie far higher. Over 8 eV ε₁ often grazes zero, so the plasmon can be many eV wide, and another zero could have counted. Its energy hasn't been tested against measurement."], "structure": {"cell": {"a": 9.199, "c": 5.816}, "sites": [["Y", "2a", 0, 0, 0], ["Y", "8h", 0.2005, 0.3997, 0], ["Hg", "2b", 0, 0, 0.5], ["Se", "8h", 0.0985, 0.6973, 0]], "relaxed_in": "r²SCAN+rVV10", "starting_structure": "a calculated one from the Alexandria database"}, "values": {"unscreened_plasma_energy_of_free_electrons_eV": 2.64, "least_unscreened_plasma_energy_over_polarisations_eV": 2.53, "polarisation_of_plasmon_and_onset": "along c", "lowest_plasmon_eV": 15.12, "interband_onset_eV": null, "reflectance_percent": {"450 nm": 36, "550 nm": 42, "633 nm": 47, "650 nm": 48}, "permittivity_at_633_nm": {"ε1": -1.8, "ε2": 11}, "interband_ε2": {"0.5 eV": 27, "0.75 eV": 29, "1 eV": 25, "1.25 eV": 22, "1.5 eV": 17, "2 eV": 10, "3 eV": 5.6, "5 eV": 5.2}, "plasmonic_quality_−ε1/ε2_at_633_nm": 0.17, "colour_CIELAB": {"L*": 71, "a*": 2, "b*": 8, "C*": 8}, "sunlight_absorbed_by_an_opaque_piece_percent": 52, "daylight_through_a_10_nm_film_percent": 44, "width_of_hyperbolic_range_eV": 0.0, "absorption_of_a_small_sphere_in_water_um2_per_um3": {"400 to 700 nm": 28, "700 to 1350 nm": 7.6}, "mean_interband_ε2_from_800_to_2500_nm": 24}, "ground_state": {"method": "r²SCAN+rVV10", "program": "dft", "energy_above_hull_meV_per_atom": 0, "magnetic_order": "none"}, "notes_on_the_results": {"notes": ["The free electrons' plasma energy is 2.64 eV (2.5 across c and 2.9 along c). The plasmon is given for light polarised along c, where the crystal conducts best. That polarisation's ε₁ first rises through zero at 0.57 eV, but with an ε₂ of 25 that is too damped to count as a plasmon. The lowest zero that is sharp, or has little loss, is the plasmon at 15.12 eV.", "Up to 8 eV, the mean ε₂ of the transitions between bands has a local peak of 7.5 at 6.6 eV. For light polarised along c, the ε₂ of the transitions between bands is already over 1 at 0.3 eV, the lowest energy that is looked at, so no onset is given. A clear window, in which it stays under 1 just above the plasmon, is looked for only where the plasmon lies under 5 eV.", "At 633 nm, depending on the polarisation, it reflects 50% across c and 42% along c, a contrast of 8 points.", "Between 0.5 and 5 eV, a small sphere of it in water absorbs with its most prominent peak at 3.24 eV, where its cross-section for each volume is 41 μm² per μm³ and ε is 0.31 + 4.8i for the polarisation that absorbs most. The sphere's plasmon needs ε₁ near −3.5 and a small ε₂.", "From 2.00 eV to 2.92 eV, ε₁ is negative for one polarisation and positive for another, and that is the widest of several such stretches. But to count as hyperbolic it has to be larger in size than ε₂ in both, and no such range is 0.05 eV wide. Within that stretch it comes nearest at 2.16 eV, where ε is −2.0 + 9.3i across c and 1.1 + 8.9i along c."]}, "run_times": {"this_property": ["r²SCAN+rVV10 single point with independent-particle optics (10 atoms, 256 k-points, 128-point k-mesh for the optics, 165 bands, k·p interpolation between the k-points): 1.9 min on 4 vCPUs (Intel Xeon)."]}}